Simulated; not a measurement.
{"formula": "C17H13BF2N2O", "space_group": "P-1", "property": "band gap", "method": {"name": "HSE06, without phonons or spin–orbit coupling, but for the values that name the coupling", "program": "dft", "known_error": ""}, "notes": ["HSE06's band edges were sought on its k-mesh, at points where the ground state's bands lie at or near their edges, and where its own levels pointed to a narrower gap. So a place that symmetry doesn't fix is usually taken from those bands, and is only rough.", "Coordinates of k are in the reciprocal axes of the conventional cell."], "values": {"band_gap_eV": 2.48, "gap_type": "indirect", "valence_top_at": "zone-boundary point k = (0.5, 0, 0.5)", "conduction_bottom_at": "zone-boundary point k = (0, 0.5, 0)", "least_direct_gap_eV": 2.51, "least_direct_gap_at": "near k = (0.28, −0.29, 0)", "band_gap_with_spin_orbit_eV": 2.48}, "structure": {"cell": {"a": 6.969, "b": 9.918, "c": 10.313, "alpha": 86.18, "beta": 70.38, "gamma": 86.04}, "sites": [["C", "2i", 0.1124, 0.2153, 0.4571], ["C", "2i", 0.1368, 0.1164, 0.3633], ["C", "2i", 0.1497, 0.3489, 0.4106], ["C", "2i", 0.1963, 0.15, 0.2217], ["C", "2i", 0.2112, 0.3838, 0.2701], ["C", "2i", 0.2181, 0.0427, 0.126], ["C", "2i", 0.2342, 0.2852, 0.1761], ["C", "2i", 0.2468, 0.5863, 0.9184], ["C", "2i", 0.2667, 0.0626, 0.9858], ["C", "2i", 0.2659, 0.4863, 0.8279], ["C", "2i", 0.2698, 0.7216, 0.8685], ["C", "2i", 0.2853, 0.9543, 0.8997], ["C", "2i", 0.3067, 0.5164, 0.6867], ["C", "2i", 0.3125, 0.7526, 0.7258], ["C", "2i", 0.3284, 0.6484, 0.6364], ["C", "2i", 0.3397, 0.9782, 0.7519], ["C", "2i", 0.3953, 0.1155, 0.6877], ["H", "2i", 0.0652, 0.1885, 0.5666], ["H", "2i", 0.1119, 0.0118, 0.398], ["H", "2i", 0.1321, 0.4262, 0.4838], ["H", "2i", 0.2134, 0.5609, 0.0269], ["H", "2i", 0.2433, 0.4877, 0.2343], ["H", "2i", 0.2467, 0.3824, 0.8665], ["H", "2i", 0.2656, 0.1883, 0.7216], ["H", "2i", 0.2865, 0.3132, 0.067], ["H", "2i", 0.2941, 0.1626, 0.9385], ["H", "2i", 0.3201, 0.4353, 0.6184], ["H", "2i", 0.3588, 0.6764, 0.5282], ["H", "2i", 0.4455, 0.1099, 0.5761], ["H", "2i", 0.4816, 0.848, 0.2826], ["B", "2i", 0.2134, 0.7951, 0.112], ["O", "2i", 0.187, 0.9203, 0.1845], ["N", "2i", 0.2545, 0.8264, 0.9535], ["N", "2i", 0.3475, 0.8811, 0.671], ["F", "2i", 0.0368, 0.7247, 0.1694], ["F", "2i", 0.3788, 0.7176, 0.1284]], "relaxed_in": "r²SCAN+rVV10", "starting_structure": "a measured one from the Crystallography Open Database"}, "ground_state": {"method": "r²SCAN+rVV10", "program": "dft", "energy_above_hull_meV_per_atom": 190, "band_gap_eV": 1.92, "magnetic_order": "none"}, "notes_on_the_results": {"notes": ["Spin–orbit coupling doesn't change the gap in r²SCAN on this structure, and so is taken not to change HSE06's."]}, "run_times": {"this_property": ["HSE06 single point with band energies (72 atoms, 18 k-points, bands at 7 k-points): 51 s on 32 vCPUs (Intel Xeon).", "r²SCAN single point, 2 runs (72 atoms): 13 s (60 k-points) and 23 s (18 k-points) on 16 vCPUs.", "r²SCAN single point with band energies, 2 runs (72 atoms, 18 k-points): 18 s (bands at 45 k-points) and 25 s (bands at 78 k-points) on 16 vCPUs (AMD EPYC).", "r²SCAN+SOC single point with band energies (72 atoms, 18 k-points, with a search for the band edges over many further k-points): 30 s on 16 vCPUs (AMD EPYC).", "Together these used 56 vCPU-minutes.", "Of these, the runs added for a study of the band edges with spin–orbit coupling (methods run: r²SCAN, r²SCAN+SOC) used 29 vCPU-minutes.", "A calculation may also rest on runs that weren't added for it."]}}